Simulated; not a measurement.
{"formula": "Rb2TeSe2", "space_group": "Cmc2_1", "property": "Seebeck coefficient against doping and temperature", "of": {"carriers": "holes"}, "method": {"name": "Boltzmann equation at a constant relaxation time, on HSE06's bands with spin–orbit coupling, as our own script fitted them to its levels and r²SCAN's", "program": "The DFT code and BoltzTraP2 26.3.1", "known_error": "In our tests on 16 doped crystals with gaps under 1 eV in r²SCAN, it missed 66 measured coefficients by 20 μV/K in the median, and nine in ten by under 70."}, "notes": ["BoltzTraP2 interpolated the bands from 425 k-points that symmetry leaves distinct, and misses further points near the edges by about 1 meV.", "Each mass is that of one parabolic band with as many holes and the same conductivity or Seebeck coefficient.", "The values without an axis are for grains of all orientations side by side.", "While one sign of carrier conducts, the coefficient depends on how the relaxation time changes with energy, and not on its length. The second set of values has scattering in proportion to the density of states, which in doped crystals missed measurements by more, nearly always falling short, and sometimes had the wrong sign.", "The highest power factor is sought among the dopings of 10¹⁷ to 10²¹ per cm³ that give the coefficient the carriers' own sign, and leave the Fermi level within 0.5 eV of the gap.", "Doping only moves the Fermi level in the static crystal's bands, which is crude at 10²¹ per cm³. Phonon drag and polarons are left out, and whether the crystal can be so doped or so heated isn't calculated.", "The remaining notes are on the crystal's structure and ground state.", "Without spin–orbit coupling, a narrow gap in r²SCAN+rVV10 of a compound of Sb, Te, Hg or Tl can be too wide as well as too narrow."], "caution": "Some of these results are doubtful; see the notes after them.", "structure": {"cell": {"a": 7.917, "b": 10.927, "c": 7.972}, "sites": [["Rb", "4a", 0, 0.0767, 0], ["Rb", "4a", 0, 0.3996, 0.2], ["Te", "4a", 0, 0.279, 0.6419], ["Se", "8b", 0.2544, 0.1609, 0.3386]], "relaxed_in": "r²SCAN+rVV10", "starting_structure": "a calculated one from the Materials Cloud three-dimensional crystals database, as copied in the data set Massive Atomic Diversity"}, "values": {"net_doping_per_cm3": [1e+18, 1e+19, 1e+20, 1e+21], "seebeck_coefficient_microvolt_per_K": {"300 K": [570, 374, 193, 63], "600 K": [673, 475, 281, 107], "900 K": [713, 522, 325, 137]}, "seebeck_coefficient_with_scattering_by_density_of_states_microvolt_per_K": {"300 K": [493, 297, 122, 26], "600 K": [602, 405, 214, 58], "900 K": [635, 462, 267, 89]}, "seebeck_coefficient_by_axis_microvolt_per_K": {"a": {"300 K": [566, 370, 187, 64], "600 K": [671, 473, 280, 113], "900 K": [712, 526, 330, 145]}, "b": {"300 K": [587, 390, 203, 43], "600 K": [662, 464, 267, 75], "900 K": [694, 496, 298, 97]}, "c": {"300 K": [566, 370, 192, 72], "600 K": [680, 482, 290, 116], "900 K": [723, 531, 335, 146]}}, "conductivity_over_relaxation_time_1e18_per_ohm_m_s": {"300 K": [0.021, 0.21, 1.9, 14], "600 K": [0.016, 0.16, 1.5, 12], "900 K": [0.013, 0.13, 1.2, 10]}, "conductivity_over_relaxation_time_by_axis_1e18_per_ohm_m_s": {"a": {"300 K": [0.026, 0.26, 2.3, 16], "600 K": [0.019, 0.19, 1.8, 14], "900 K": [0.015, 0.15, 1.5, 12]}, "b": {"300 K": [0.014, 0.14, 1.3, 9.3], "600 K": [0.011, 0.1, 1.0, 7.2], "900 K": [0.0076, 0.076, 0.74, 5.4]}, "c": {"300 K": [0.024, 0.24, 2.1, 17], "600 K": [0.018, 0.18, 1.8, 15], "900 K": [0.015, 0.15, 1.5, 13]}}, "undoped_seebeck_coefficient_microvolt_per_K": {"900 K": -557}, "undoped_seebeck_coefficient_with_scattering_by_density_of_states_microvolt_per_K": {"900 K": -776}, "undoped_seebeck_coefficient_by_axis_microvolt_per_K": {"a": {"900 K": -670}, "b": {"900 K": 848}, "c": {"900 K": -535}}, "undoped_conductivity_over_relaxation_time_1e18_per_ohm_m_s": {"900 K": 0.002}, "undoped_conductivity_over_relaxation_time_by_axis_1e18_per_ohm_m_s": {"a": {"900 K": 0.0035}, "b": {"900 K": 0.00025}, "c": {"900 K": 0.0023}}, "undoped_carriers_of_each_sign_per_cm3": {"900 K": 3e+16}, "fermi_level_below_the_valence_band_top_eV": {"300 K": [-0.11, -0.05, 0.02, 0.15], "600 K": [-0.28, -0.16, -0.04, 0.13], "900 K": [-0.48, -0.3, -0.12, 0.09]}, "conductivity_mass_in_electron_masses": {"300 K": [1.3, 1.3, 1.5, 2.0], "600 K": [1.8, 1.8, 1.8, 2.3], "900 K": [2.2, 2.2, 2.3, 2.8]}, "seebeck_mass_in_electron_masses": {"300 K": [1.8, 1.8, 1.9, 2.1], "600 K": [2.0, 2.0, 2.0, 1.9], "900 K": [1.9, 1.9, 1.9, 1.8]}, "highest_power_factor_over_relaxation_time_1e10_W_per_m_K2_s": {"300 K": 7.9, "600 K": 17, "900 K": 21}, "doping_at_that_power_factor_per_cm3": {"300 K": 3e+20, "600 K": 4e+20, "900 K": 6e+20}, "seebeck_coefficient_at_that_power_factor_microvolt_per_K": {"300 K": 130, "600 K": 167, "900 K": 182}, "gap_of_these_bands_eV": 1.41}, "ground_state": {"method": "r²SCAN+rVV10", "program": "dft", "energy_above_hull_meV_per_atom": 0, "magnetic_order": "none"}, "notes_on_the_results": {"notes": ["The bands are r²SCAN's, corrected by a fit to HSE06's own levels at 38 k-points. Near the edges the fit misses a point that is left out of it by about 2 meV, on average.", "The bands have a gap of 1.41 eV, against a gap of 0.99 eV in r²SCAN with spin–orbit coupling.", "Within 0.3 eV of their top, the valence bands have maxima at a point near k = (0, 1, 0.21) (2 valleys). Here k is in the reciprocal axes of the conventional cell. Valleys with a barrier of under 15 meV between them count as one.", "At 900 K and light doping, the undoped crystal's own electrons and holes shrink the second set's values, which then hang on the gap.", "The undoped values hang on the gap, and the coefficient above all on the assumption that electrons and holes have the same relaxation time. At 900 K they hold only for a perfect crystal, since a real one's defects can outnumber so few carriers. At 300 and 600 K the gap is too wide for the sums to give them."]}, "run_times": {"this_property": ["r²SCAN single point, 2 runs (10 atoms): 19 s (128 k-points) and 21 s (32 k-points) on 4 vCPUs (Intel Xeon).", "r²SCAN single point with band energies, 2 runs (10 atoms, 32 k-points): 10 s (bands at 53 k-points) and 10 s (bands at 40 k-points) on 16 vCPUs (Intel Xeon).", "r²SCAN+SOC single point with band energies, 9 runs (10 atoms, 32 k-points): from 16 s (bands at 8 k-points) to 66 s (bands at 76 k-points) on 16 vCPUs, summing to 5.8 min.", "Gaussian-process model of a hybrid's correction to the bands, 3 runs: 4 to 6 s each on 4 vCPUs (Intel Xeon), summing to 14 s.", "HSE06+SOC single point with band energies, 4 runs (10 atoms, 3×3×3 k-mesh, light settings): from 96 s (bands at 6 k-points) to 2.3 min (bands at 9 k-points) on 32 vCPUs (AMD EPYC), summing to 7.7 min.", "BoltzTraP2, band interpolation and Boltzmann transport (10 atoms, 12 bands, 425 irreducible k-points): 10 s on 4 vCPUs (Intel Xeon).", "BoltzTraP2, band interpolation and search for valleys (10 atoms, 12 bands, 425 irreducible k-points): 8 s on 4 vCPUs (Intel Xeon).", "Together these used 5.8 vCPU-hours."]}}